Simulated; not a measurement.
{"formula": "Pb3ZrTi2O9", "space_group": "Cm", "property": "Seebeck coefficient against doping and temperature", "of": {"carriers": "electrons"}, "method": {"name": "Boltzmann equation at a constant relaxation time, on r²SCAN's bands with spin–orbit coupling", "program": "The DFT code and BoltzTraP2 26.3.1", "known_error": "In our only tests with gaps over 1 eV in r²SCAN, on three oxides and TiCoSb, whose gaps reach 2.2 eV, it fell short of all 14 measured coefficients, typically by a third."}, "notes": ["BoltzTraP2 interpolated the bands from 419 k-points that symmetry leaves distinct, and misses further points near the edges by about 1 meV.", "Each mass is that of one parabolic band with as many electrons and the same conductivity or Seebeck coefficient.", "While one sign of carrier conducts, the coefficient depends on how the relaxation time changes with energy, and not on its length. The second set of values has scattering in proportion to the density of states, which in doped crystals missed measurements by more, nearly always falling short, and sometimes had the wrong sign.", "The highest power factor is sought among the dopings of 10¹⁷ to 10²¹ per cm³ that give the coefficient the carriers' own sign, and leave the Fermi level within 0.5 eV of the gap.", "Doping only moves the Fermi level in the static crystal's bands, which is crude at 10²¹ per cm³. Phonon drag and polarons are left out, and whether the crystal can be so doped or so heated isn't calculated.", "The remaining notes are on the crystal's structure and ground state.", "The gap in r²SCAN is typically 20 to 30% too narrow, by our tests."], "caution": "Some of these results are doubtful; see the notes after them.", "structure": {"cell": {"a": 10.276, "b": 5.604, "c": 7.035, "beta": 94.12}, "sites": [["Pb", "2a", 0, 0, 0], ["Pb", "2a", 0.3231, 0, 0.6337], ["Pb", "2a", 0.6577, 0, 0.3081], ["Zr", "2a", 0.6818, 0, 0.8039], ["Ti", "2a", 0.0066, 0, 0.4733], ["Ti", "2a", 0.3522, 0, 0.1323], ["O", "2a", 0.2168, 0, 0.275], ["O", "2a", 0.5385, 0, 0.9697], ["O", "2a", 0.8699, 0, 0.6121], ["O", "4b", 0.1232, 0.2377, 0.6052], ["O", "4b", 0.2997, 0.2449, 0.9496], ["O", "4b", 0.4615, 0.2527, 0.2828]], "relaxed_in": "r²SCAN", "starting_structure": "a calculated one from the Alexandria database"}, "values": {"net_doping_per_cm3": [1e+18, 1e+19, 1e+20, 1e+21], "seebeck_coefficient_microvolt_per_K": {"300 K": [-619, -421, -223, -53], "600 K": [-681, -482, -284, -96], "900 K": [-716, -518, -320, -126]}, "seebeck_coefficient_with_scattering_by_density_of_states_microvolt_per_K": {"300 K": [-602, -404, -209, -37], "600 K": [-662, -463, -265, -74], "900 K": [-694, -496, -298, -103]}, "seebeck_coefficient_by_axis_microvolt_per_K": {"best conducting": {"300 K": [-621, -422, -225, -56], "600 K": [-685, -487, -289, -103], "900 K": [-722, -524, -326, -134]}, "second": {"300 K": [-617, -419, -221, -48], "600 K": [-675, -476, -278, -85], "900 K": [-705, -507, -308, -111]}, "third": {"300 K": [-611, -415, -232, -108], "600 K": [-772, -576, -383, -220], "900 K": [-873, -676, -479, -285]}}, "conductivity_over_relaxation_time_1e18_per_ohm_m_s": {"300 K": [0.024, 0.24, 2.4, 20], "600 K": [0.022, 0.22, 2.2, 19], "900 K": [0.02, 0.2, 1.9, 17]}, "conductivity_over_relaxation_time_by_axis_1e18_per_ohm_m_s": {"best conducting": {"300 K": [0.038, 0.38, 3.8, 34], "600 K": [0.036, 0.35, 3.5, 32], "900 K": [0.033, 0.33, 3.2, 29]}, "second": {"300 K": [0.034, 0.34, 3.3, 27], "600 K": [0.03, 0.3, 2.9, 24], "900 K": [0.026, 0.26, 2.5, 21]}, "third": {"300 K": [0.00021, 0.0021, 0.019, 0.27], "600 K": [0.00025, 0.0025, 0.026, 0.39], "900 K": [0.00042, 0.0042, 0.043, 0.61]}}, "fermi_level_above_the_conduction_band_bottom_eV": {"300 K": [-0.13, -0.07, 0.0, 0.13], "600 K": [-0.3, -0.18, -0.06, 0.12], "900 K": [-0.49, -0.32, -0.13, 0.1]}, "conductivity_mass_in_electron_masses": {"300 K": [1.2, 1.2, 1.2, 1.4], "600 K": [1.3, 1.3, 1.3, 1.5], "900 K": [1.4, 1.4, 1.5, 1.7]}, "seebeck_mass_in_electron_masses": {"300 K": [2.6, 2.6, 2.5, 1.8], "600 K": [2.1, 2.1, 2.1, 1.7], "900 K": [1.9, 1.9, 1.8, 1.6]}, "highest_power_factor_over_relaxation_time_1e10_W_per_m_K2_s": {"300 K": 13, "600 K": 23, "900 K": 31}, "doping_at_that_power_factor_per_cm3": {"300 K": 2e+20, "600 K": 4e+20, "900 K": 5e+20}, "seebeck_coefficient_at_that_power_factor_microvolt_per_K": {"300 K": -169, "600 K": -174, "900 K": -179}, "gap_of_these_bands_eV": 2.45}, "ground_state": {"method": "r²SCAN", "program": "dft", "energy_above_hull_meV_per_atom": 20, "magnetic_order": "none"}, "notes_on_the_results": {"notes": ["The bands have a gap of 2.45 eV, against a gap of 2.49 eV without spin–orbit coupling.", "Within 0.3 eV of their bottom, the conduction bands have minima at the zone-boundary point k = (1, 0, −0.5) (one valley) and at the zone-boundary point k = (1, 0, −0.5) (one valley, 0.28 eV higher). Here k is in the reciprocal axes of the conventional cell. Valleys with a barrier of under 15 meV between them count as one.", "The values without an axis are for grains of all orientations side by side. In so low a symmetry the axes are the conductivity's principal ones, which are found anew at each doping and temperature. It can conduct under 5% as well along the third as it does at best, so the coefficient there is of little use."]}, "run_times": {"this_property": ["r²SCAN+SOC single point with band energies, 4 runs (15 atoms, 48 k-points): from 31 s (bands at 69 k-points) to 60 s (bands at 150 k-points) on 16 vCPUs (AMD EPYC), summing to 2.7 min.", "BoltzTraP2, band interpolation and Boltzmann transport (15 atoms, 22 bands, 419 irreducible k-points): 16 s on 4 vCPUs (AMD EPYC).", "BoltzTraP2, band interpolation and search for valleys (15 atoms, 22 bands, 419 irreducible k-points): 4 s on 4 vCPUs (Intel Xeon).", "Together these used 45 vCPU-minutes."]}}